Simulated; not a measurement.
{"formula": "NiPtIrO6", "space_group": "P-31c", "property": "electric field gradients and quadrupole couplings", "method": {"name": "r²SCAN+U (U = 2.4 eV on Ni)", "program": "our DFT code", "known_error": "These runs use our DFT code's usual PAW data, as the ground state did."}, "notes": ["The gradients are for atoms at rest. Vzz is the tensor's principal value of largest size. A coupling is the size of eQVzz/h, for the isotope's tabulated quadrupole moment Q (Stone, IAEA, INDC(NDS)-0833, 2021).", "Spin–orbit coupling is left out, which can move the gradients at and beside Pt and Ir. In our tests it moved some heavy elements' by next to nothing, and Bi's in Bi₂Se₃ by over half.", "The gradients are those of the magnetic state, whose order, uneven filling of the orbitals or slight distortion can give a site a gradient or an asymmetry that the structure's symmetry forbids. Where it makes a site's atoms differ, the largest is given. An NQR line leaves out the hyperfine field of that order, which would split it.", "The gradient at Ir depends on how its open d shell is filled, which spin–orbit coupling, left out here, can change. In our tests on four salts of Fe with nearly degenerate d orbitals, the splittings were mostly 1.6 to 3 times too large.", "The remaining notes are on the crystal's structure and ground state.", "The magnetic orders were compared without spin–orbit coupling, which is strong on Ir, and can change which is lowest.", "r²SCAN+U can choose the wrong magnetic order, or give one to a crystal that really has none."], "caution": "Some of these results are doubtful; see the notes after them.", "values": {"sites": {"Ni": {"Vzz_1e21_V_per_m2": 0.21, "asymmetry": 0.0, "isotope": "61Ni", "quadrupole_coupling_size_MHz": 0.826, "highest_NQR_line_MHz": 0.413}, "Pt": {"Vzz_1e21_V_per_m2": null}, "Ir": {"Vzz_1e21_V_per_m2": 7.37, "asymmetry": 0.0, "Vzz_axis": "along c", "isotope": "191Ir", "quadrupole_coupling_size_MHz": 145, "highest_NQR_line_MHz": 72.7}, "O": {"Vzz_1e21_V_per_m2": -9.68, "asymmetry": 0.41, "isotope": "17O", "quadrupole_coupling_size_MHz": 5.99, "highest_NQR_line_MHz": 1.74}}}, "structure": {"cell": {"a": 5.092, "c": 8.625}, "sites": [["Ni", "2b", 0, 0, 0], ["Pt", "2c", "1/3", "2/3", 0.25], ["Ir", "2d", "2/3", "1/3", 0.25], ["O", "12i", 0.008, 0.3525, 0.6277]], "relaxed_in": "r²SCAN+U (U = 2.4 eV on Ni)", "starting_structure": "a calculated one from the Alexandria database"}, "ground_state": {"method": "r²SCAN+U", "program": "our DFT code", "energy_above_hull_meV_per_atom": 91, "magnetic_order": "ferrimagnetic", "kind_of_order_is_decided_in_this_method": false}, "notes_on_the_results": {"notes": ["In 10²¹ V/m², Vzz comes out as +2.62 (asymmetry 0.00) at Pt. That isn't given as a value, since it's what is left of large parts that cancel, on which our codes have disagreed.", "By Löwdin's projections in our DFT code, Ir's d orbitals hold 6.67 electrons, and dxy + dx²−y² − (dxz + dyz)/2 − dz² is −0.02, with z along the axis of Vzz. These counts move charge from anions to cations, so they compare only between sites with like neighbours, and to about 0.03 electron. A positive imbalance makes Vzz more positive, but uneven p orbitals, which aren't counted, often outweigh it.", "The gradient at Ir is less sure than the known error says.", "The gradient at Ni is less sure than the known error says. In our repeats of gradients over 0.3 × 10²¹ V/m² that passed our other checks, our DFT code's and VASP's sizes differed by over a quarter at 17 of 48 sites of Ni, against 4% of the sites of most other elements.", "At Ni and O, a coarser mesh of k-points may change the gradient by up to a quarter, or by 0.04 × 10²¹ V/m² where it is small.", "The remaining notes are on the crystal's structure and ground state.", "The magnetic order is undecided, since the lowest states are too close to rank with confidence.", "The gap depends on the order: in r²SCAN+U and on the same k-points, another state, with opposed spins and no net moment, has a gap of 0.28 eV.", "The Ni and Ir ions lie on a symmetry axis and, by a rough count from the net moment, may have their d level partly filled, and no run started from a Jahn–Teller distortion that alternates from ion to ion. So r²SCAN+U could have missed a gap that needs such a distortion, or an order of the orbitals or charges.", "The electrons with a U may settle in several states, and this is the lowest that a search found in this cell.", "The crystal comes out as a metal with its U, which suits insulators: a U favours moments, and an order of charges or orbitals that would open a gap can be missed."]}, "run_times": {"this_property": ["Our DFT code, r²SCAN+U single point with electric field gradients (18 atoms, 1,296 k-points, spin-polarised): 64 s on 16 vCPUs (Intel Xeon).", "Our DFT code, r²SCAN+U single point with electric field gradients on a coarser k-mesh as a check (18 atoms, 600 k-points, spin-polarised): 2.9 min on 4 vCPUs (Intel Xeon).", "Our DFT code, r²SCAN+U single point (18 atoms, 600 k-points, spin-polarised): 43 s on 16 vCPUs (AMD EPYC).", "Together these used 40 vCPU-minutes."]}}